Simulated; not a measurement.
{"formula": "ZnAs2O4", "space_group": "P2_1/c", "property": "point defect", "of": {"defect": "N on O's site", "site": ["O", "4e", 0.3915, 0.6295, 0.0836]}, "method": {"name": "HSE06 supercell at one k-point, with the atoms held where r²SCAN+rVV10 left them after a search in PBEsol, and corrected for its size", "program": "VASP 6.6.1, with our DFT code for the band gap and the permittivities, and pydefect 0.10.1 for the correction", "known_error": "Only two deep acceptors' levels were checked, which were 0.06 and 0.13 eV deeper than measured."}, "notes": ["Only the nearest neighbours are listed, so longer bonds may be left out.", "The remaining notes are on the crystal's structure and ground state.", "The gap in r²SCAN+rVV10 is typically 20 to 30% too narrow, by our tests."], "caution": "Some of these results are doubtful; see the notes after them.", "values": {"host_band_gap_eV": 4.84, "stable_charges": [1, 0, -1], "transition_levels": [{"charges": "+1/0", "above_valence_band_eV": 0.11, "below_conduction_band_eV": 4.74}, {"charges": "0/-1", "above_valence_band_eV": 1.73, "below_conduction_band_eV": 3.11}]}, "structure": {"cell": {"a": 4.531, "b": 4.989, "c": 17.469, "beta": 91.07}, "sites": [["Zn", "4e", 0.2452, 0.0122, 0.2487], ["As", "4e", 0.0094, 0.7267, 0.0906], ["As", "4e", 0.4926, 0.7175, 0.9068], ["O", "4e", 0.0093, 0.2346, 0.8091], ["O", "4e", 0.1097, 0.6204, 0.9117], ["O", "4e", 0.3915, 0.6295, 0.0836], ["O", "4e", 0.496, 0.2372, 0.6936]], "relaxed_in": "r²SCAN+rVV10", "starting_structure": "a measured one from the Crystallography Open Database"}, "ground_state": {"method": "r²SCAN+rVV10", "program": "our DFT code", "energy_above_hull_meV_per_atom": 0, "magnetic_order": "none"}, "notes_on_the_results": {"notes": ["Charges from +1 to −1 were calculated, in a supercell of 112 atoms whose images lie 10.0 Å apart. There, at one mean-value k-point, away from Γ, VASP relaxed eleven defect structures with PBEsol, and then, with r²SCAN+rVV10, the best at each charge that the defect held. A relaxation stops, often at its first step in the second functional, once it is predicted to gain under 4 meV more in the first or 8 meV in the second, and that gain is counted. One that runs out of steps may have up to 50 meV left. The size correction (after Kumagai and Oba) uses a static permittivity of 6.7 to 9.8 by axis. Of three sites it is on the one that is lowest at a charge of −1, by 0.13 and 0.15 eV in PBEsol. Its other charges were started only there, and on another site its levels may differ. Of the four sites that O has, only three were calculated.", "VASP then ran HSE06 on three of the defect's structures and on the perfect cell, with the atoms held. Those are the states that were stable in r²SCAN or might become so, and the hybrid hasn't tested any other charge. The valence-band top is the perfect cell's highest level, moved by r²SCAN's step from its k-point to the true top, and the gap of 4.8 eV is HSE06's by our DFT code.", "As the Fermi level rises through the gap, the defect's charge goes from +1 to 0, then −1. (+1/0) lies 0.11 eV above the valence-band top and 4.74 eV below the conduction-band bottom. (0/−1) lies 1.73 eV above the valence-band top and 3.11 eV below the conduction-band bottom.", "Counting from the valence-band top, the study from r²SCAN+rVV10's energies, in the same gap, has (+1/0) at 0.26 eV; (0/−1) at 1.72 eV.", "At a charge of −1, it has 2 As at 1.79 Å, where O had 2 As at 1.81 Å. At a charge of 0, with one unpaired electron and 73% of the atoms' spin on one N, it has 2 As at 1.84 to 1.88 Å, where O had 2 As at 1.81 Å. At a charge of +1, it has 2 As at 1.74 to 1.85 Å, where O had 2 As at 1.81 Å, and lies 0.3 Å off the site.", "At a charge of +1, HSE06 leaves a force of 0.8 eV/Å, net of any in the perfect cell, on an atom, so that state might gain up to some tenths of an eV by relaxing.", "The level (+1/0) lies so near the valence-band top that the charge +1 may not be stable. In the study in r²SCAN, the last hole at a charge of +1 is bound hardly more deeply, if at all, than one that traps itself in the perfect crystal, which gains 0.39 eV with its self-interaction avoided. So it may belong or pass to the host, and that charge may not be stable. HSE06 often makes so wide a gap too narrow, by a few tenths of an eV or, in the widest, by over 2 eV, so levels may lie further from one edge or both than is given, and one just inside the true gap may be missed.", "The remaining notes are on the crystal's structure and ground state.", "An estimate puts this formula's other structure higher. It rests on a stored DFT result in our DFT code's r²SCAN+D4, shifted by a fit to the scale of our DFT code's r²SCAN+rVV10. Only the shift depends on a structure that a learned potential relaxed."]}, "run_times": {"this_property": ["Our DFT code, r²SCAN single point, 2 runs (28 atoms): 12 s (24 k-points) and 58 s (96 k-points) on 4 vCPUs (Intel Xeon).", "Our DFT code, r²SCAN single point with band energies, 4 runs (28 atoms): from 17 s (50 k-points, bands at 4 k-points) to 98 s (24 k-points, bands at 32 k-points) on 4 vCPUs, summing to 4.3 min.", "Our DFT code, HSE06 single point with band energies (28 atoms, 18 k-points, bands at 2 k-points): 3.2 min on 16 vCPUs (Intel Xeon Platinum 8124M).", "Our DFT code, r²SCAN DFPT Γ-point phonons, permittivity and Born charges with their ground state (28 atoms, 24 k-points, further k-points of its own for the field's response): 3.6 min on 4 vCPUs (AMD EPYC).", "pydefect, finite-size charge corrections, 12 runs: 3 to 4 s each on 4 vCPUs (AMD EPYC), summing to 40 s.", "Its runs, timed or not, include those on the perfect crystal, and the semilocal search for the defect's structures."]}}